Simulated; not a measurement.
{"formula": "Cs2WBr4F2", "space_group": "C2/m", "property": "magnetic ground state among collinear orders", "method": {"name": "r²SCAN+U+rVV10 (U = 3 eV on W)", "program": "dft", "known_error": "On oxides and halides with a U in our tests, it told rightly whether a magnet has a net moment or is an antiferromagnet in 158 of 184, missed measured ordered moments by 0.3 μB on average, and gave an order to 10 of 11 that really have none. Its competing phases and elements may have used any of our builds. Put on one zero, their energies agreed within 0.13 meV per atom in nine of ten, but about one magnetic run in fifty ended in another state."}, "notes": ["The moments are spins alone, and a site's is that within a sphere whose radius is about 0.4 of its atom's shortest bond. That holds only a third to three quarters of a 4d or 5d ion's spin.", "The values with spin–orbit coupling rest on a further run, with no atom moved and the spins started along c. All the others leave it out.", "The magnetic orders were compared without spin–orbit coupling, which is strong on W, and can change which is lowest."], "caution": "Some of these results are doubtful; see the notes after them.", "structure": {"cell": {"a": 12.128, "b": 7.496, "c": 6.056, "beta": 103.25}, "sites": [["Cs", "4i", 0.3286, 0, 0.6623], ["W", "2a", 0, 0, 0], ["Br", "8j", 0.0948, 0.2434, 0.8083], ["F", "4i", 0.1307, 0, 0.2544]], "relaxed_in": "r²SCAN+U+rVV10 (U = 3 eV on W)", "starting_structure": "a calculated one from the Alexandria database"}, "values": {"magnetic_order": "antiferromagnetic", "kind_of_order_is_decided_in_this_method": true, "net_moment_μB_per_formula_unit": 0.0, "site_moments_μB": {"W": [0.87, -0.87]}, "with_spin_orbit": {"sizes_of_spin_moments_μB": {"W": 0.85}}, "without_it_on_the_same_k_points": {"sizes_of_spin_moments_μB": {"W": 0.87}}, "list_of_orders": [{"order": "the ground state's order (spins opposed in all of the W–W pairs at 6.06 Å and half at 7.13 Å)", "energy_meV_per_magnetic_atom": -2.0}, {"order": "spins opposed in none of the W–W pairs at 6.06 Å and half at 7.13 Å", "energy_meV_per_magnetic_atom": -1.8}, {"order": "spins opposed in all of the W–W pairs at 6.06 Å and none at 7.13 Å", "energy_meV_per_magnetic_atom": -0.2}, {"order": "spins opposed in all of the W–W pairs at 6.06 Å and all at 7.13 Å", "energy_meV_per_magnetic_atom": -0.2}, {"order": "parallel spins", "energy_meV_per_magnetic_atom": 0}]}, "ground_state": {"method": "r²SCAN+U+rVV10", "program": "dft", "energy_above_hull_meV_per_atom": 27}, "notes_on_the_results": {"notes": ["By their coarse meshes of k-points, the list's energies can be several meV off.", "Spins are opposed in all of the W–W pairs at 6.06 Å and in half at 7.13 Å. The spins form alternating (1 1 −1) layers, 4.6 Å apart. With its spins parallel, the net moment is 2.00 μB per formula unit, which counts the spin outside the spheres too.", "This is the lowest state found from seven collinear starts. The list's distances and energies, per W, are from rougher runs with fewer k-points, on the structure relaxed from parallel spins. With the full k-points, and relaxed only where that promised a gain, this state lies 2.0 meV per W below parallel spins. Relaxing this order promised next to no gain, so its structure is the one to which the parallel start relaxed. The list leaves out further states, from 0.0 up.", "The electrons with a U may settle in several states, and this is the lowest that a search found in this cell.", "The gap in r²SCAN+U+rVV10 may be too narrow, but a U on Mo or W can also open a gap in a crystal that is really a metal."]}}